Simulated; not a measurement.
{"formula": "LiPdF4", "space_group": "P2_1/c", "property": "Bader charges", "method": {"name": "r²SCAN, with Bader's analysis of the density", "program": "our DFT code", "known_error": "In our tests on over 100 crystals, our DFT code's and VASP's mean charges of an element differed by 0.01 e in the median, and by about 0.3 e at most, in perchlorates, where our DFT code's match a calculation with all the electrons."}, "notes": ["A Bader charge is not an oxidation state: in a salt it's usually smaller, and in an alloy it also counts how the atoms share the space.", "Our own script averages the atoms' charges, and gives any maximum of the density on a bond between two like atoms of a non-metal or metalloid to those atoms.", "The remaining notes are on the crystal's structure and ground state.", "r²SCAN can choose the wrong magnetic order, or give one to a crystal that really has none."], "caution": "The crystal's structure or ground state is in some doubt; see the notes after the results.", "structure": {"cell": {"a": 5.541, "b": 4.681, "c": 5.869, "beta": 113.98}, "sites": [["Li", "2a", 0, 0, 0], ["Pd", "2d", 0.5, 0, 0.5], ["F", "4e", 0.1637, 0.195, 0.3436], ["F", "4e", 0.3392, 0.7086, 0.6392]], "relaxed_in": "r²SCAN", "starting_structure": "a calculated one from the Open Quantum Materials Database"}, "values": {"mean_charges_e": {"Li": 0.93, "Pd": 1.64, "F": -0.64}, "mean_basin_volumes_Å3": {"Li": 3.0, "Pd": 12.2, "F": 13.6}}, "ground_state": {"method": "r²SCAN", "program": "our DFT code", "energy_above_hull_meV_per_atom": 15, "magnetic_order": "antiferromagnetic"}, "notes_on_the_results": {"notes": ["The remaining notes are on the crystal's structure and ground state.", "Without a U, the gap in r²SCAN of a compound with moments on an open d shell can be several times too narrow."]}, "run_times": {"this_property": ["Our DFT code, r²SCAN single point with Bader charges (24 atoms, 144 k-points, spin-polarised): 23 s on 16 vCPUs (AMD EPYC)."]}}